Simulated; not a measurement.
{"formula": "LaHfZn17", "space_group": "R3m", "property": "optical response and colour of a metal", "method": {"name": "r²SCAN", "program": "dft", "known_error": "In our tests on 21 metals, its reflectance near 633 nm missed the measured one by 4 percentage points in the median, but by 19 to 28 in copper, TiN and AuAl₂, and in an earlier test by 38 in VN."}, "notes": ["The spectrum is that of independent particles, without local fields or spin–orbit coupling. The free electrons' damping isn't calculated, but taken as 0.1 eV. The transitions between bands are smeared by 0.1 eV, and their lifetimes, which would smooth peaks and dips, are left out.", "A reflectance is a flat surface's at normal incidence, and the colour is that of its mirror reflection in daylight. They and ε are means over polarisations. The film is free-standing and has that mean ε, and the sunlight is AM1.5G. The sphere is far smaller than the wavelength, and a value for a range is a mean over photon energy.", "r²SCAN misplaces the f levels of La, so the transitions from or to them are unreliable.", "The lowest plasmon is taken as the first energy at which ε₁ rises through zero with an ε₂ under 2, or under 5 if that zero is sharp. The strongest peak of energy loss can lie far higher. Over 8 eV ε₁ often grazes zero, so the plasmon can be many eV wide, and another zero could have counted. Its energy hasn't been tested against measurement."], "structure": {"cell": {"a": 8.852, "c": 12.933}, "sites": [["La", "3a", 0, 0, 0.0004], ["Hf", "3a", 0, 0, 0.3325], ["Zn", "3a", 0, 0, 0.5584], ["Zn", "3a", 0, 0, 0.7572], ["Zn", "9b", 0.1681, 0.8319, 0.1483], ["Zn", "9b", 0.1702, 0.8298, 0.4991], ["Zn", "9b", 0.1768, 0.8232, 0.8456], ["Zn", "18c", 0.0399, 0.3684, 0.3308]], "relaxed_in": "r²SCAN", "starting_structure": "a calculated one from the Alexandria database"}, "values": {"unscreened_plasma_energy_of_free_electrons_eV": 3.93, "least_unscreened_plasma_energy_over_polarisations_eV": 3.83, "polarisation_of_plasmon_and_onset": "none, as they are those of the mean ε", "lowest_plasmon_eV": 12.86, "interband_onset_eV": null, "reflectance_percent": {"450 nm": 66, "550 nm": 61, "633 nm": 61, "650 nm": 62}, "permittivity_at_633_nm": {"ε1": -0.19, "ε2": 33}, "interband_ε2": {"0.5 eV": 65, "0.75 eV": 63, "1 eV": 46, "1.25 eV": 34, "1.5 eV": 36, "2 eV": 32, "3 eV": 21, "5 eV": 6.4}, "plasmonic_quality_−ε1/ε2_at_633_nm": 0.01, "colour_CIELAB": {"L*": 83, "a*": 1, "b*": -4, "C*": 4}, "sunlight_absorbed_by_an_opaque_piece_percent": 36, "daylight_through_a_10_nm_film_percent": 13, "width_of_hyperbolic_range_eV": 0.0, "absorption_of_a_small_sphere_in_water_um2_per_um3": {"400 to 700 nm": 8.9, "700 to 1350 nm": 3.7}, "mean_interband_ε2_from_800_to_2500_nm": 48}, "ground_state": {"method": "r²SCAN", "program": "dft", "energy_above_hull_meV_per_atom": 40, "magnetic_order": "none"}, "notes_on_the_results": {"notes": ["The free electrons' plasma energy is 3.93 eV (3.8 across c and 4.1 along c). The mean ε₁ first rises through zero at 1.21 eV, but with an ε₂ of 35 that is too damped to count as a plasmon. The lowest zero that is sharp, or has little loss, is the plasmon at 12.86 eV.", "The mean ε₂ of the transitions between bands is already over 1 at 0.3 eV, the lowest energy that is looked at, so no onset is given. A clear window, in which it stays under 1 just above the plasmon, is looked for only where the plasmon lies under 5 eV.", "At 633 nm, by axis, ε is −1.1 + 34i across c and 1.6 + 31i along c. Depending on the polarisation, it reflects 62% across c and 60% along c, a contrast of 3 points by the unrounded values.", "The absorption of a small sphere of it in water has no strong, clear peak between 0.5 and 5 eV, but rises to 54 μm² per μm³ by 5 eV. The sphere's plasmon needs ε₁ near −3.5 and a small ε₂.", "From 1.90 eV to 2.22 eV, ε₁ is negative for one polarisation and positive for another, and that is the widest of several such stretches. But to count as hyperbolic it has to be larger in size than ε₂ in both, and no such range is 0.05 eV wide. Within that stretch it comes nearest at 2.04 eV, where ε is −1.3 + 32i across c and 1.7 + 31i along c."]}, "run_times": {"this_property": ["r²SCAN single point with independent-particle optics (19 atoms, 200 k-points, 228 bands, k·p interpolation between the k-points): 6.9 min on 4 vCPUs (Intel Xeon)."]}}